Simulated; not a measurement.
{"formula": "Ni5O4(AsO4)2", "space_group": "C2/m", "property": "surface energy and work function", "of": {"face": "(1 1 0)", "termination": "half a plane of Ni, with O at 0.49 Å beneath it as cut"}, "method": {"name": "r²SCAN on a slab", "program": "dft", "known_error": "In our r²SCAN tests on four faces of Fe and Ni, work functions were 0.25 to 1.0 eV too low, and Fe's mean surface energy matched measurement; other magnets' are untested."}, "notes": ["Those differ slightly, which adds to the error of any difference between the runs, and can by itself fail a check.", "The slab was started in the crystal's magnetic order, and no other was tried at the face.", "The surface stress is rough: in our test on one face of a metal, it went from 0.8 to 1.9 N/m with the mesh and the thickness.", "The moments are sizes, for each element's outermost atoms, however deep those lie. Each is within a sphere whose radius is about 0.4 of its atom's shortest bond, so a change in that bond at the face changes the value by that alone.", "The cut leaves half of one plane on each side, and a face that ends in a whole plane can have very different values.", "The cut breaks 15.7 Ni–O (1.87 to 2.16 Å) bonds per nm², for the two new faces together.", "The slab's atoms weren't shaken in DFT, so any distortion that orders the orbitals at the face may have been missed. In our tests with a U on six faces whose ions have a choice of orbitals, shaking lowered two surface energies, by 12 and 23%.", "The slab is bare and stoichiometric. A learned potential (PET-OMat) chose its cut and starting positions, from which r²SCAN relaxed it. A reconstruction may have been missed, and no other thickness was tried.", "The remaining notes are on the crystal's structure and ground state.", "Without a U, r²SCAN can turn an insulating oxide or halide with moments into a metal.", "r²SCAN can give a metal moments that are too large, or that the real one lacks, and can choose the wrong order."], "caution": "Some of these results are doubtful; see the notes after them.", "values": {"surface_energy_J_per_m2": 1.11, "work_function_eV": 6.38, "tensile_surface_stress_averaged_over_directions_N_per_m": 0.0, "outer_atoms_move_out_from_slab_middle_A": {"Ni": -1.04}, "moment_within_spheres_of_topmost_atoms_μB": {"Ni": 0.48}, "their_moment_within_spheres_in_the_crystal_μB": {"Ni": 0.99}}, "structure": {"cell": {"a": 9.369, "b": 8.535, "c": 5.036, "beta": 96.3}, "sites": [["Ni", "2a", 0, 0, 0], ["Ni", "4g", 0, 0.3319, 0], ["Ni", "4h", 0, 0.1762, 0.5], ["As", "4i", 0.3156, 0, 0.4465], ["O", "4i", 0.131, 0, 0.3806], ["O", "4i", 0.385, 0, 0.1422], ["O", "8j", 0.0906, 0.1687, 0.8506], ["O", "8j", 0.1305, 0.3388, 0.3752]], "relaxed_in": "r²SCAN", "starting_structure": "a calculated one from the Materials Project", "slab": {"atoms": 76, "thickness_A": 12.6, "surface_cell": {"a": 6.34, "b": 10.07, "gamma": 94.6}}}, "ground_state": {"method": "r²SCAN", "program": "dft", "energy_above_hull_meV_per_atom": 39, "magnetic_order": "ferrimagnetic", "kind_of_order_is_decided_in_this_method": false}, "notes_on_the_results": {"notes": ["Relaxing moves Ni atoms by up to 1.2 Å, so the values are of a face that has rearranged, and may no longer end as it was cut.", "The slab has a gap of 0.12 eV, at whose middle the Fermi level is taken.", "In r²SCAN+U (U = 2.4 eV on Ni) the crystal has a gap of 0.12 eV. Here it's relaxed and cut without the U, which our slabs keep only for closed shells, or for magnets with a clear gap. The slab's d or f electrons may still have settled in other orbitals than the crystal's, which isn't checked directly.", "Another cut of this face gives 1.01 J/m²."]}, "run_times": {"this_property": ["The learned potential PET-OMat, first guess at the structure, which DFT may not use (19 atoms): 13 s on 4 vCPUs (AMD EPYC).", "The learned potential PET-OMat, screening and relaxations of candidate slabs, 4 runs (at most 96 atoms): from 2.2 min (1 face) to 10 min (13 faces) on 16 vCPUs, summing to 18 min.", "r²SCAN relaxation in a fixed cell (57 atoms, 32 k-points, spin-polarised, cell with vacuum, 10 steps): 10 s on one H100 GPU.", "r²SCAN relaxation in a fixed cell (57 atoms, 36 k-points, spin-polarised, cell with vacuum, 6 steps): 2.1 min on 16 vCPUs (AMD EPYC 9R45).", "r²SCAN single point, 4 runs (spin-polarised): from 1.7 min (19 atoms, 1,053 k-points) to 3.7 min (57 atoms, 81 k-points, cell with vacuum) on 16 vCPUs, summing to 10 min.", "r²SCAN relaxation in a fixed cell, 2 runs (spin-polarised, cell with vacuum): 4.7 min (38 atoms, 48 k-points, 15 steps) and 6.8 min (76 atoms, 24 k-points, 8 steps) on 16 vCPUs (AMD EPYC).", "r²SCAN single point (38 atoms, 99 k-points, spin-polarised, cell with vacuum): 6.6 min on 16 vCPUs (AMD EPYC).", "r²SCAN single point, 3 runs (spin-polarised): from 1.9 min (19 atoms, 1,089 k-points) to 5.3 min (76 atoms, 54 k-points, cell with vacuum) on 16 vCPUs (AMD EPYC), summing to 11 min.", "r²SCAN single point with band energies (38 atoms, 99 k-points, bands at 29 k-points, spin-polarised, cell with vacuum): 7.8 min on 16 vCPUs (AMD EPYC).", "r²SCAN single point with band energies (76 atoms, 54 k-points, bands at 17 k-points, spin-polarised, cell with vacuum): 6.0 min on 16 vCPUs (AMD EPYC).", "Together these used 19 vCPU-hours and 10 s of an H100.", "These runs were for 4 cuts of its faces together."]}}